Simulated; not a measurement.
{"formula": "Pb2CdNpO6", "space_group": "P2_1/c", "property": "refractive index and optical absorption", "method": {"name": "r²SCAN by independent particles, moved to HSE06's gap, without excitons, local fields, phonons or spin–orbit coupling", "program": "dft", "known_error": "We have no test on magnets, and in our tests on 54 other crystals with direct gaps over 1.2 eV, it missed the refractive index measured below the gap by 3% on average."}, "notes": ["In a magnet one shift for all transitions is crude, and those within an ion's own shell, which colour many such crystals, are missing. With Pb and Np, spin–orbit coupling could lower the edge by anything from almost nothing to about 1.2 eV, and no value from this spectrum is corrected for that. If p, d or f levels of Pb and Np form a band edge, spin–orbit coupling mixes them, which can brighten a weak or forbidden transition, though not one that parity forbids, and can shrink the spread between polarisations. r²SCAN misplaces the f levels of Np, so the transitions from or to them are unreliable.", "Spin–orbit coupling, which is left out, splits a partly filled f shell, and may change the gap and this spectrum markedly.", "The onsets share the error of HSE06's gap. We have no test on such magnets, and in our tests on four magnetic dioxides of actinides HSE06 missed the measured gap by 0.3 eV on average.", "Coordinates of k are in the reciprocal axes of the conventional cell.", "The remaining notes are on the crystal's structure and ground state.", "A partly filled 5f shell has several states in r²SCAN, and a calculation can end in one that is up to 0.1 eV per atom above the lowest, with another gap and another ranking of the magnetic orders.", "The ground state's moments on neptunium are the spins alone, without the orbital moments that spin–orbit coupling brings. The real moments on neptunium, and their order, may be quite different, or they may vanish.", "r²SCAN puts the filled 5f levels of neptunium too high and the empty ones too low, so the real gap may be much wider than r²SCAN's, as it was by 1.5 to 2 eV in our tests of three dioxides.", "With spin–orbit coupling a gap in r²SCAN is usually too narrow, so it needn't be nearer the real one than the gap without.", "r²SCAN can choose the wrong magnetic order, or give one to a crystal that really has none."], "caution": "The crystal's structure or ground state is in some doubt; see the notes after the results.", "values": {"refractive_index_at_long_wavelengths": 2.31, "electronic_permittivity": 5.34, "refractive_index_at_589_nm": 2.4, "refractive_index_at_589_nm_by_polarisation": {"perpendicular to the ab plane": 2.35, "along b": 2.4, "along a": 2.44}, "birefringence_at_long_wavelengths": 0.083, "birefringence_at_589_nm": 0.092, "abbe_number": 20, "onset_of_direct_absorption_at_1_per_μm_eV": 3.76, "onset_above_band_gap_eV": 0.45, "onset_of_direct_absorption_at_10_per_μm_eV": 4.1, "direct_absorption_at_589_nm_per_μm": 0, "efficiency_of_an_ideal_solar_cell_0.5_μm_thick_by_direct_absorption_percent": 0.8}, "structure": {"cell": {"a": 5.852, "b": 6.077, "c": 10.352, "beta": 124.2}, "sites": [["Pb", "4e", 0.2472, 0.0467, 0.7358], ["Cd", "2a", 0, 0, 0], ["Np", "2d", 0.5, 0, 0.5], ["O", "4e", 0.1712, 0.1745, 0.4755], ["O", "4e", 0.2805, 0.7259, 0.4542], ["O", "4e", 0.3466, 0.0413, 0.2577]], "relaxed_in": "r²SCAN", "starting_structure": "a calculated one from the Alexandria database"}, "ground_state": {"method": "r²SCAN", "program": "dft", "energy_above_hull_meV_per_atom": 3, "magnetic_order": "antiferromagnetic", "kind_of_order_is_decided_in_this_method": false}, "notes_on_the_results": {"notes": ["Every transition is moved up by 1.29 eV, which makes the least direct gap 3.38 eV, as in HSE06. The band gap in HSE06 is 3.31 eV, and without phonons nothing is absorbed between the two.", "The transition across r²SCAN's least direct gap, at the zone-boundary point k = (0.5, 0, 0), is forbidden or nearly so: its Kane energy 2|p|²/m is under 0.01 eV. The first transition at that point whose mean Kane energy is 1 eV or more lies 2.43 eV higher.", "Direct absorption that is under 1 per μm, but can still matter in a thick piece, begins at the least direct gap of 3.38 eV.", "Some polarisation reaches 1 per μm at 3.52 eV, and at 3.79 eV all of them do, a spread of 0.26 eV. The first polarisation lies at 26° from a and the last at 15° from c, 45° apart. In between, the strongest absorption falls back to 0.68 per μm, at 3.70 eV.", "Up to 10 eV, the mean ε₂, smoothed by 0.1 eV, has a peak of 7.7 at 7.5 eV.", "The remaining notes are on the crystal's structure and ground state.", "The magnetic order is undecided, since the lowest states are too close to rank with confidence.", "The gap depends on the order: in r²SCAN and on the same k-points, another state, with a net moment of 1.0 μB per formula unit, has a gap that is 0.13 eV narrower."]}, "run_times": {"this_property": ["HSE06 single point with band energies, 2 runs (20 atoms, 24 k-points, bands at 5 k-points, spin-polarised): 6.8 to 9.6 min each on 16 vCPUs (Intel Xeon).", "PBEsol+U single point, 2 runs (20 atoms, 8 k-points, spin-polarised): 24 to 27 s each on 4 vCPUs (Intel Xeon).", "PBEsol+U search for the lowest filling of the orbitals (20 atoms, 8 k-points, spin-polarised, light settings): 20 s on 4 vCPUs (Intel Xeon).", "r²SCAN single point with independent-particle optics, 2 runs (20 atoms, 126 k-points, spin-polarised): 1.7 min (1 k-point for the optics, 54 empty bands) and 35 min (88 empty bands, k·p interpolation between the k-points) on 16 vCPUs (Intel Xeon).", "Together these used 14 vCPU-hours."]}}